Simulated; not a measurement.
{"formula": "Cu3VSe4", "space_group": "P-43m", "property": "point defect", "of": {"defect": "interstitial V"}, "method": {"name": "r²SCAN supercell at one k-point, searched from several starting structures in PBEsol, corrected for its size, and set against HSE06's band edges", "program": "VASP 6.6.1, with our DFT code for the band edges and the permittivity, and pydefect 0.10.1 for the correction", "known_error": "This sort of defect wasn't checked systematically, but donors' levels deeper than 0.1 eV were 0.4 eV from measured ones on average, and anion vacancies' 0.6 eV; formation energies were 0.5 eV off for Schottky and Frenkel pairs, nearly all in halides, and a like calculation of neutral oxygen vacancies was 0.8 eV off."}, "notes": ["Only its likeliest places were calculated, so a lower one may have been missed. Only the nearest neighbours are listed, so longer bonds may be left out.", "The remaining notes are on the crystal's structure and ground state.", "r²SCAN puts Cu's and Ag's filled d levels too high, so such a compound's gap is typically 0.6 to 1.1 eV too narrow, and can close."], "caution": "Some of these results are doubtful; see the notes after them.", "values": {"host_band_gap_eV": 1.73, "stable_charges": [2, 1, 0, -1], "further_charges_may_be_stable": true, "transition_levels": [{"charges": "+2/+1", "above_valence_band_eV": 0.52, "below_conduction_band_eV": 1.21}, {"charges": "+1/0", "above_valence_band_eV": 0.99, "below_conduction_band_eV": 0.74}, {"charges": "0/-1", "above_valence_band_eV": 1.32, "below_conduction_band_eV": 0.42}], "formation_energy_with_fermi_level_at_valence_band_top_eV": {"+2": 0.86, "+1": 1.38, "0": 2.38, "-1": 3.69}, "formation_energy_with_fermi_level_in_mid_gap_eV": 2.25, "growth_for_these_energies": {"favours_the_defect": "most", "chemical_potentials_from_elements_at_0_K_eV": {"V": -1.36}, "in_equilibrium_with": ["elemental Cu", "solid V₃Se₄ from the Materials Project"]}, "opposite_growth": {"chemical_potentials_from_elements_at_0_K_eV": {"V": -3.39}, "in_equilibrium_with": ["elemental Se", "solid CuSe from our own calculations"], "adds_to_formation_energy_eV": 2.02}, "unpaired_electrons": {"+2": 3, "+1": null, "0": null, "-1": 4}, "capture_of_a_carrier": {"charge_before": 2, "captures": "electron", "zero_phonon_line_eV": 1.21, "relaxation_energy_eV": 0.15, "mean_phonon_energy_meV": 24, "huang_rhys_factor": 6.3, "classical_barrier_to_nonradiative_capture_eV": 1.87, "emission_peak_if_radiative_eV": 1.06, "emission_width_at_300_K_eV": 0.21}}, "structure": {"cell": {"a": 5.582}, "sites": [["Cu", "3c", 0, 0.5, 0.5], ["V", "1b", 0.5, 0.5, 0.5], ["Se", "4e", 0.2573, 0.2573, 0.2573]], "relaxed_in": "r²SCAN", "starting_structure": "a calculated one from the Materials Project"}, "ground_state": {"method": "r²SCAN", "program": "our DFT code", "energy_above_hull_meV_per_atom": 0, "magnetic_order": "none"}, "notes_on_the_results": {"notes": ["Charges from +3 to −1 were calculated, in a supercell of 48 atoms whose images lie 9.7 Å apart. There, at one mean-value k-point, away from Γ, VASP relaxed 24 defect structures with PBEsol, and then, with r²SCAN, the best at each charge that the defect held. A relaxation stops, often at its first step in the second functional, once it is predicted to gain under 4 meV more in the first or 8 meV in the second, and that gain is counted. One that runs out of steps may have up to 50 meV left. The size correction (after Kumagai and Oba) uses a static permittivity of 8.1.", "Aligned by the mean electrostatic potential, HSE06's valence-band top lies 0.46 eV below r²SCAN's, and its conduction-band bottom 0.27 eV above r²SCAN's, whose gap is 0.99 eV with the supercell's settings. Unless it is said below, a deep level stays put while those edges move, so its depth changes by that edge's shift.", "At a charge of +2, with three unpaired electrons and 79% of the atoms' spin on one V, it has 3 Cu at 2.66 Å, 6 Se at 2.66 to 2.90 Å and 1 V at 2.73 Å. At a charge of +1, with two unpaired electrons and 64% of the atoms' spin on one V, it has 1 V at 2.57 Å, 3 Cu at 2.62 Å and 6 Se at 2.74 to 2.77 Å. At a charge of 0, with five unpaired electrons and 64% of the atoms' spin on two V, it has 6 Se at 2.58 to 3.00 Å, 3 Cu at 2.69 Å and 1 V at 2.82 Å. At a charge of −1, with four unpaired electrons and 51% of the atoms' spin on two V, it has 1 V at 2.58 Å, 3 Cu at 2.64 Å and 6 Se at 2.65 to 2.85 Å.", "From its element at 0 K, whatever else that would form, it costs 1.36 eV less.", "At a charge of +2 the defect can capture an electron from the conduction-band bottom, which frees 1.21 eV. The atoms then move, by 2.1 amu^½ Å in mass-weighted distance, and give 0.15 eV to phonons, so the emission peaks at 1.06 eV. By the forces that set off that motion, the phonons' mean energy is 24 meV, and so the Huang–Rhys factor is 6.3. That makes the band 0.14 eV wide at half its height in the cold, and 0.21 eV at 300 K. The two states' parabolas cross 1.9 eV up, which is the classical barrier to capture without light. Any error in HSE06's gap passes into these energies. Stiff modes rule the phonons' mean energy, so the Huang–Rhys factor is a lower bound. This isn't the light of a transition within V's own d or f shells, which wasn't calculated. In our tests in GaN, this method's emission peaks were 0.15 to 0.9 eV too low.", "Where V has a partly filled d or f shell, its levels are less sure, since r²SCAN misplaces such a shell. The spin isn't settled, since with four unpaired electrons the charge of +1 lies only about 0.08 eV higher than with two; and with one unpaired electron the charge of 0 lies only about 0.04 eV higher than with five. At a charge of +3 a state with four unpaired electrons lay lowest in PBEsol, but had some of its charge in a band. So the one that was kept, with no unpaired electrons, may be an excited state, and that charge more stable than it seems.", "With the Fermi level at the valence-band top, the formation energy is 1.95 eV at a charge of +3. By these runs that charge is never stable, and in a larger cell the defect may not keep it."]}, "run_times": {"this_property": ["Our DFT code, r²SCAN single point (8 atoms, 54 k-points): 7 s on 4 vCPUs (AMD EPYC).", "Our DFT code, HSE06 single point with band energies (8 atoms, 5×5×5 k-mesh, bands at 4 k-points): 63 s on 16 vCPUs (AMD EPYC).", "Our DFT code, r²SCAN single point with band energies (8 atoms, 108 k-points, bands at 4 k-points): 13 s on 4 vCPUs (Intel Xeon).", "Our DFT code, r²SCAN DFPT Γ-point phonons, permittivity and Born charges with their ground state (8 atoms, 128 k-points, further k-points of its own for the field's response): 59 s on 4 vCPUs (AMD EPYC 9R45).", "pydefect, finite-size charge corrections, 32 runs: 1 to 4 s each on 4 vCPUs, summing to 79 s.", "Its runs, timed or not, include those on the perfect crystal, and any on an element, but not those behind its hull of competing phases."]}}